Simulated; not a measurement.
{"formula": "Zr5Sn3O", "space_group": "P6_3/mcm", "property": "plasma frequency and Fermi velocity", "method": {"name": "r²SCAN", "program": "The DFT code and BoltzTraP2 26.3.1", "known_error": "In our tests on 28 metals, its plasma frequencies missed the measured ones by 13% in the median and were mostly too high, most of all in the magnets Fe and FeSn, at 1.7 and 2.6 times the measured."}, "notes": ["BoltzTraP2 interpolated the bands from 70 irreducible k-points. The sums over the Fermi surface are at 300 K, without spin–orbit coupling. The plasma frequency is Drude's, unscreened. All electrons are taken to have one mean free path λ, which isn't calculated. Correlations that make electrons heavier are left out."], "values": {"plasma_frequency_eV": 2.77, "rms_fermi_velocity_1e5_m_per_s": 3.16, "resistivity_times_mean_free_path_1e-16_ohm_m2": 24.1, "lowest_plasma_frequency_eV": 2.03, "highest_plasma_frequency_eV": 3.84, "resistivity_times_mean_free_path_along_best_axis_1e-16_ohm_m2": 14.5, "resistivity_times_mean_free_path_along_worst_axis_1e-16_ohm_m2": 35.9}, "structure": {"cell": {"a": 8.449, "c": 5.752}, "sites": [["Zr", "4d", "1/3", "2/3", 0], ["Zr", "6g", 0.2302, 0, 0.25], ["Sn", "6g", 0.5976, 0, 0.25], ["O", "2b", 0, 0, 0]], "relaxed_in": "r²SCAN", "starting_structure": "a calculated one from the Materials Project"}, "ground_state": {"method": "r²SCAN", "program": "dft", "energy_above_hull_meV_per_atom": 13, "magnetic_order": "none"}, "notes_on_the_results": {"notes": ["The plasma frequency is 2.03 eV in the ab plane and 3.84 along c, with a root mean square of 2.77. On their own k-mesh, these sums have 0.58 states per eV and atom at the Fermi level.", "The resistivity times λ is 35.9 × 10⁻¹⁶ Ω m² in the ab plane and 14.5 along c, with a harmonic mean of 24.1."]}, "run_times": {"this_property": ["r²SCAN single point with band energies, 3 runs (18 atoms, 175 k-points): from 8 s (bands at 35 k-points) to 35 s (bands at 320 k-points) on 16 vCPUs (AMD EPYC), summing to 60 s.", "BoltzTraP2, band interpolation and Boltzmann transport, 2 runs (18 atoms): 4 s (11 bands, 35 irreducible k-points) and 4 s (9 bands, 70 irreducible k-points) on 4 vCPUs (AMD EPYC).", "Together these used 17 vCPU-minutes."]}}